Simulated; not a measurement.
{"formula": "Fe6NiGe6", "space_group": "Immm", "property": "plasma frequency and Fermi velocity", "method": {"name": "r²SCAN", "program": "The DFT code and BoltzTraP2 26.3.1", "known_error": "In our tests on 28 metals, its plasma frequencies missed the measured ones by 13% in the median and were mostly too high, most of all in the magnets Fe and FeSn, at 1.7 and 2.6 times the measured."}, "notes": ["BoltzTraP2 interpolated the bands from 720 irreducible k-points. The sums over the Fermi surface are at 300 K, without spin–orbit coupling. The plasma frequency is Drude's, unscreened. All electrons are taken to have one mean free path λ, which isn't calculated. Correlations that make electrons heavier are left out.", "These are the figures of the magnetic order that is given, and can change much with that order.", "The remaining notes are on the crystal's structure and ground state.", "r²SCAN puts the magnetic metals Cr, Fe and Co too low in energy beside many of their compounds, so one that has been made can seem unstable, most of all where that element is among its competing phases.", "r²SCAN can give a metal moments that are too large, or that the real one lacks, and can choose the wrong order."], "values": {"plasma_frequency_eV": 1.95, "rms_fermi_velocity_1e5_m_per_s": 2.01, "resistivity_times_mean_free_path_1e-16_ohm_m2": 28.8, "lowest_plasma_frequency_eV": 1.51, "highest_plasma_frequency_eV": 2.25, "resistivity_times_mean_free_path_along_best_axis_1e-16_ohm_m2": 20.5, "resistivity_times_mean_free_path_along_worst_axis_1e-16_ohm_m2": 44.4}, "structure": {"cell": {"a": 5.014, "b": 8.05, "c": 8.641}, "sites": [["Fe", "4g", 0, 0.2583, 0], ["Fe", "8k", 0.25, 0.25, 0.25], ["Ni", "2b", 0, 0.5, 0.5], ["Ge", "4h", 0, 0.1678, 0.5], ["Ge", "4i", 0, 0, 0.155], ["Ge", "4j", 0.5, 0, 0.3158]], "relaxed_in": "r²SCAN", "starting_structure": "a calculated one from the Alexandria database"}, "ground_state": {"method": "r²SCAN", "program": "dft", "energy_above_hull_meV_per_atom": 120, "magnetic_order": "antiferromagnetic"}, "notes_on_the_results": {"notes": ["The plasma frequency is 2.25 eV along c, 2.00 along b and 1.51 along a, with a root mean square of 1.95. On their own k-mesh, these sums have 0.48 states per eV and atom at the Fermi level.", "The resistivity times λ is 20.5 × 10⁻¹⁶ Ω m² along c, 30.2 along b and 44.4 along a, with a harmonic mean of 28.8."]}, "run_times": {"this_property": ["r²SCAN single point with band energies, 9 runs (26 atoms, 270 k-points, spin-polarised): from 52 s (bands at 52 k-points) to 5.7 min (bands at 320 k-points) on 16 vCPUs, summing to 29 min.", "BoltzTraP2, band interpolation and Boltzmann transport, 4 runs (26 atoms, 20 bands): from 5 s (287 irreducible k-points) to 7 s (720 irreducible k-points) on 4 vCPUs (Intel Xeon), summing to 25 s.", "Together these used 7.7 vCPU-hours."]}}